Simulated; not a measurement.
{"formula": "Ca2Au4GaAl3", "space_group": "P-4m2", "property": "Bader charges", "method": {"name": "r²SCAN, with Bader's analysis of the density", "program": "our DFT code", "known_error": "In our tests on over 100 crystals, our DFT code's and VASP's mean charges of an element differed by 0.01 e in the median, and by about 0.3 e at most, in perchlorates, where our DFT code's match a calculation with all the electrons."}, "notes": ["Sites are numbered by element in the order of the structure's list, and are given only where an element's atoms differ by 0.05 e or more.", "A Bader charge is not an oxidation state: in a salt it's usually smaller, and in an alloy it also counts how the atoms share the space.", "Our own script averages the atoms' charges, and gives any maximum of the density on a bond between two like atoms of a non-metal or metalloid to those atoms.", "Electrons between the atoms, as in an electride, count as an atom's unless the density has a maximum there.", "The values leave out spin–orbit coupling."], "values": {"mean_charges_e": {"Ca": 1.45, "Au": -2.04, "Ga": 0.29, "Al": 1.65}, "charges_of_unlike_sites_e": {"Au1": -1.77, "Au2": -1.78, "Au3": -2.3, "Al1": 1.56, "Al2": 1.7}, "mean_basin_volumes_Å3": {"Ca": 14.3, "Au": 32.0, "Ga": 16.9, "Al": 9.3}}, "structure": {"cell": {"a": 4.376, "c": 10.523}, "sites": [["Ca", "2g", 0, 0.5, 0.2515], ["Au", "1a", 0, 0, 0], ["Au", "1b", 0.5, 0.5, 0], ["Au", "2g", 0, 0.5, 0.6352], ["Ga", "1c", 0.5, 0.5, 0.5], ["Al", "1d", 0, 0, 0.5], ["Al", "2g", 0, 0.5, 0.8724]], "relaxed_in": "r²SCAN", "starting_structure": "a calculated one from the Alexandria database"}, "ground_state": {"method": "r²SCAN", "program": "our DFT code", "energy_above_hull_meV_per_atom": 13, "magnetic_order": "none"}, "run_times": {"this_property": ["Our DFT code, r²SCAN single point with Bader charges (10 atoms, 432 k-points): 41 s on 4 vCPUs (AMD EPYC)."]}}